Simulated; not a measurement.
{"formula": "Nb18P3O50", "space_group": "P1", "property": "magnetic ground state among collinear orders", "method": {"name": "r²SCAN", "program": "dft", "known_error": "On oxides and halides that come out as metals without a U in our tests, it told rightly whether a magnet has a net moment or is an antiferromagnet in 25 of 44, and gave moments to 32 of 38 that have no magnetic order. Its competing phases and elements may have used any of our builds. Put on one zero, their energies agreed within 0.13 meV per atom in nine of ten, but about one magnetic run in fifty ended in another state."}, "notes": ["The moments are spins alone, and a site's is that within a sphere whose radius is about 0.4 of its atom's shortest bond.", "A label such as Nb5 counts that element's sites, in the structure's order.", "The polarisation is averaged over about 0.1 eV.", "Without a U, r²SCAN can turn an insulating oxide or halide with moments into a metal.", "r²SCAN can give a metal moments that are too large, or that the real one lacks, and can choose the wrong order."], "caution": "Some of these results are doubtful; see the notes after them.", "values": {"magnetic_order": "ferromagnetic", "kind_of_order_is_decided_in_this_method": true, "net_moment_μB_per_formula_unit": 0.97, "magnetisation_T": 0.012, "site_moments_μB": {"Nb5": 0.03, "Nb6": 0.06, "Nb8": 0.05, "Nb9": 0.14, "Nb10": 0.05, "Nb12": 0.04}, "spin_polarisation_at_fermi_level_percent": 59, "list_of_orders": [{"order": "parallel spins", "energy_meV_per_magnetic_atom": 0}, {"order": "no moments", "energy_meV_per_magnetic_atom": 64}]}, "structure": {"cell": {"a": 7.599, "b": 11.49, "c": 11.487, "alpha": 87.92, "beta": 78.73, "gamma": 79.18}, "sites": [["Nb", "1a", 0, 0, 0], ["Nb", "1a", 0.0002, 0.5229, 0.4483], ["Nb", "1a", 0.0486, 0.208, 0.5708], ["Nb", "1a", 0.1171, 0.8825, 0.6811], ["Nb", "1a", 0.2866, 0.7664, 0.0866], ["Nb", "1a", 0.3338, 0.4504, 0.2061], ["Nb", "1a", 0.3776, 0.1381, 0.3303], ["Nb", "1a", 0.4042, 0.643, 0.7717], ["Nb", "1a", 0.4352, 0.3245, 0.8904], ["Nb", "1a", 0.4921, 0.0088, 0.016], ["Nb", "1a", 0.505, 0.5128, 0.4553], ["Nb", "1a", 0.5547, 0.1983, 0.5738], ["Nb", "1a", 0.605, 0.8854, 0.7025], ["Nb", "1a", 0.7897, 0.7584, 0.082], ["Nb", "1a", 0.8386, 0.4332, 0.2133], ["Nb", "1a", 0.8866, 0.114, 0.3291], ["Nb", "1a", 0.9084, 0.6398, 0.7678], ["Nb", "1a", 0.9364, 0.3218, 0.8941], ["P", "1a", 0.3319, 0.787, 0.3773], ["P", "1a", 0.5735, 0.866, 0.352], ["P", "1a", 0.8177, 0.8176, 0.4254], ["O", "1a", 0.0033, 0.2537, 0.7243], ["O", "1a", 0.0045, 0.3629, 0.503], ["O", "1a", 0.0198, 0.8179, 0.0873], ["O", "1a", 0.0648, 0.4732, 0.253], ["O", "1a", 0.0759, 0.9359, 0.8466], ["O", "1a", 0.0873, 0.0301, 0.6224], ["O", "1a", 0.122, 0.1229, 0.3823], ["O", "1a", 0.1544, 0.6834, 0.7382], ["O", "1a", 0.1951, 0.3274, 0.8803], ["O", "1a", 0.2114, 0.8159, 0.499], ["O", "1a", 0.2495, 0.959, 0.0367], ["O", "1a", 0.2507, 0.8309, 0.2692], ["O", "1a", 0.2563, 0.499, 0.4063], ["O", "1a", 0.3105, 0.6176, 0.1521], ["O", "1a", 0.3145, 0.189, 0.5244], ["O", "1a", 0.324, 0.7116, 0.9288], ["O", "1a", 0.3456, 0.2911, 0.2763], ["O", "1a", 0.3786, 0.831, 0.6961], ["O", "1a", 0.3793, 0.3935, 0.0553], ["O", "1a", 0.4276, 0.4906, 0.822], ["O", "1a", 0.429, 0.0652, 0.185], ["O", "1a", 0.4294, 0.6588, 0.3631], ["O", "1a", 0.4625, 0.1598, 0.9611], ["O", "1a", 0.4732, 0.5881, 0.5955], ["O", "1a", 0.4741, 0.9836, 0.4097], ["O", "1a", 0.5115, 0.2513, 0.7248], ["O", "1a", 0.52, 0.3586, 0.5099], ["O", "1a", 0.5294, 0.805, 0.06], ["O", "1a", 0.5461, 0.9419, 0.8555], ["O", "1a", 0.5746, 0.028, 0.6263], ["O", "1a", 0.5724, 0.4512, 0.2522], ["O", "1a", 0.6283, 0.1549, 0.3717], ["O", "1a", 0.6476, 0.6892, 0.7616], ["O", "1a", 0.6672, 0.8686, 0.2226], ["O", "1a", 0.696, 0.3238, 0.8892], ["O", "1a", 0.7252, 0.7955, 0.5515], ["O", "1a", 0.7537, 0.9656, 0.0169], ["O", "1a", 0.7617, 0.512, 0.3958], ["O", "1a", 0.7994, 0.6191, 0.1573], ["O", "1a", 0.8191, 0.1751, 0.5292], ["O", "1a", 0.8661, 0.7087, 0.9243], ["O", "1a", 0.8807, 0.8412, 0.71], ["O", "1a", 0.8857, 0.2804, 0.2737], ["O", "1a", 0.8845, 0.9357, 0.4031], ["O", "1a", 0.8883, 0.3926, 0.0544], ["O", "1a", 0.9237, 0.4885, 0.8197], ["O", "1a", 0.9311, 0.0558, 0.1823], ["O", "1a", 0.9488, 0.7052, 0.3773], ["O", "1a", 0.9575, 0.5893, 0.595], ["O", "1a", 0.9765, 0.1579, 0.9581]], "relaxed_in": "r²SCAN", "starting_structure": "a calculated one from the Alexandria database"}, "ground_state": {"method": "r²SCAN", "program": "dft", "energy_above_hull_meV_per_atom": 53}, "notes_on_the_results": {"notes": ["By their coarse meshes of k-points, the list's energies can be several meV off.", "This is the lowest state found from 13 collinear starts. The list's distances and energies, per magnetic atom, are from rougher runs with fewer k-points, on the structure relaxed from parallel spins. With the two compared states relaxed and with the full k-points, the best other state lies 48 meV per magnetic atom higher. Most of the moment lies outside the spheres of the atoms that count as magnetic, so these energies aren't couplings between those atoms' spins. The atoms that count as magnetic here are 6% of the Nb.", "The ground state's Fermi level lies about 0.1 eV above a gap of about 1.7 eV, with 1 electron between them for every 71 atoms. A functional without exact exchange, or a high symmetry, can spread out a carrier that the real crystal traps. The minority spin has a gap of 1.82 eV, with the Fermi level within 0.05 eV of its upper edge."]}}